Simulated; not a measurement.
{"formula": "Na3SbS4", "space_group": "P-42_1c", "property": "the optical frequencies, with the atoms that move in each", "method": {"name": "lattice dynamics at Γ, starting from the crystal as relaxed in PBE", "program": "our DFT code", "run_in": "PBE", "as_run": ["Our DFT code calculated the vibrations at Γ by perturbation theory in PBE, for the relaxed crystal."], "in_general": "The harmonic frequencies at the zone centre of the primitive cell are calculated in the ground state's own method and magnetic order, for a metal or an insulator. They leave out the longitudinal shift, anharmonicity and the rest of the zone, so they can't show that a crystal is stable. Against 15 or more crystals' measurements, r²SCAN's and HSE06's highest frequency was typically 2 or 3% off, more if soft. Our DFT code gives the force constants, or VASP the forces on displaced atoms, from which our own scripts take them. The scripts impose the crystal's symmetry and the acoustic sum rule, and find the modes."}, "notes": ["Our DFT code calculated the vibrations at Γ by perturbation theory in PBE, for the relaxed crystal."], "structure": {"cell": {"a": 7.228, "c": 7.386}, "sites": [["Na", "2a", 0, 0, 0], ["Na", "4d", 0, 0.5, 0.0787], ["Sb", "2b", 0, 0, 0.5], ["S", "8e", 0.1706, 0.208, 0.3178]], "relaxed_in": "PBE", "starting_structure": "a measured one from the Crystallography Open Database"}, "values": {"lowest_optical_vibration_at_Γ_in_cm⁻¹": 20, "highest_vibration_at_Γ_without_the_longitudinal_shift_in_cm⁻¹": 373}, "notes_on_the_results": {"notes": ["Optical vibrations at Γ in cm⁻¹, each with the element that has the largest share of its kinetic energy: 20 (×2, 57% Na), 49 (×2, 83% Na), 59 (84% Na), 62 (95% Na), 68 (×2, 43% S), 69 (56% Sb), 81 (×2, 52% S), 100 (×2, 80% S), 103 (95% S), 115 (72% S), 119 (×2, 86% Na), 126 (91% Na), 127 (61% Na), 130 (×2, 90% Na), 130 (90% Na), 133 (65% Na), 147 (100% S), 149 (×2, 53% Na), 152 (74% S), 162 (×2, 84% Na), 164 (90% S), 167 (89% S), 182 (73% S), 182 (×2, 63% S), 183 (94% S), 200 (×2, 69% S), 344 (100% S), 346 (100% S), 360 (78% S), 361 (×2, 77% S), 372 (72% S), 373 (×2, 72% S). In a polar crystal these are the transverse frequencies.", "Each element's frequency in cm⁻¹, if one of its atoms moved in every primitive cell, all in step, with the other atoms held, as a root mean square over sites and directions: Na 120, Sb 200 and S 220. The root mean square of all the frequencies at Γ, with the three acoustic ones as zero, is 186 cm⁻¹."]}, "run_times": {"this_calculation": ["Our DFT code, PBE DFPT Γ-point phonons with their ground state (16 atoms, 36 k-points): 33 s on 16 vCPUs (AMD EPYC)."]}}